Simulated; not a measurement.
{"formula": "C10H10F2N2O4", "space_group": "P2_1", "property": "band gap", "method": {"name": "HSE06, without phonons or spin–orbit coupling, but for the values that name the coupling", "program": "dft", "known_error": "In our tests on crystals of molecules or rare-gas atoms, HSE06's gap was 2 to 4.6 eV narrower than our G₀W₀'s and 3.8 narrower than one measured band gap, though 0.3 above one edge of absorption."}, "notes": ["HSE06's band edges were sought on its k-mesh, at points where the ground state's bands lie at or near their edges, and where its own levels pointed to a narrower gap. So a place that symmetry doesn't fix is usually taken from those bands, and is only rough.", "Coordinates of k are in the reciprocal axes of the conventional cell."], "structure": {"cell": {"a": 6.42, "b": 6.953, "c": 11.21, "beta": 97.71}, "sites": [["C", "2a", 0.0132, 0, 0.3861], ["C", "2a", 0.1407, 0.3372, 0.312], ["C", "2a", 0.1429, 0.1226, 0.3169], ["C", "2a", 0.1647, 0.4471, 0.9616], ["C", "2a", 0.2416, 0.0098, 0.4283], ["C", "2a", 0.2553, 0.6064, 0.9063], ["C", "2a", 0.3307, 0.8712, 0.2436], ["C", "2a", 0.3846, 0.8634, 0.382], ["C", "2a", 0.3945, 0.2318, 0.8639], ["C", "2a", 0.4103, 0.5741, 0.8389], ["H", "2a", 0.0474, 0.3927, 0.379], ["H", "2a", 0.0684, 0.3841, 0.223], ["H", "2a", 0.1587, 0.1502, 0.9603], ["H", "2a", 0.1981, 0.7495, 0.9205], ["H", "2a", 0.2488, 0.7419, 0.2072], ["H", "2a", 0.293, 0.0858, 0.5114], ["H", "2a", 0.3639, 0.7178, 0.4142], ["H", "2a", 0.3969, 0.4636, 0.2671], ["H", "2a", 0.4858, 0.6888, 0.7958], ["H", "2a", 0.4531, 0.4073, 0.5903], ["O", "2a", 0.0284, 0.4578, 0.0296], ["O", "2a", 0.2018, 0.034, 0.214], ["O", "2a", 0.3507, 0.4065, 0.3384], ["O", "2a", 0.4479, 0.0674, 0.8407], ["N", "2a", 0.2394, 0.2676, 0.9335], ["N", "2a", 0.4864, 0.3936, 0.822], ["F", "2a", 0.0735, 0.3351, 0.6626], ["F", "2a", 0.1228, 0.5849, 0.5479]], "relaxed_in": "r²SCAN+rVV10", "starting_structure": "a measured one from the Crystallography Open Database"}, "values": {"band_gap_eV": 4.91, "gap_type": "indirect", "valence_top_at": "zone-boundary point k = (0.5, 0.5, −0.5)", "conduction_bottom_at": "near k = (0.33, 0, −0.56)", "least_direct_gap_eV": 4.96, "least_direct_gap_at": "near k = (0.22, 0, 0.44)", "band_gap_with_spin_orbit_eV": 4.91}, "ground_state": {"method": "r²SCAN+rVV10", "program": "dft", "energy_above_hull_meV_per_atom": 303, "band_gap_eV": 3.98, "magnetic_order": "none"}, "notes_on_the_results": {"notes": ["Spin–orbit coupling doesn't change the gap in r²SCAN on this structure, and so is taken not to change HSE06's.", "The remaining notes are on the crystal's structure and ground state.", "Its volume ends 8% smaller than in the measured structure from which it began. The calculation leaves out thermal and zero-point expansion."]}, "run_times": {"this_property": ["HSE06 single point with band energies (56 atoms, 12 k-points, bands at 9 k-points): 71 s on 16 vCPUs (Intel Xeon).", "r²SCAN single point, 2 runs (56 atoms): 13 s (24 k-points) and 28 s (90 k-points) on 16 vCPUs (Intel Xeon).", "r²SCAN single point with band energies, 2 runs (56 atoms, 24 k-points): 13 s (bands at 37 k-points) and 32 s (bands at 76 k-points) on 16 vCPUs (AMD EPYC).", "r²SCAN+SOC single point with band energies (56 atoms, 24 k-points, with a search for the band edges over many further k-points): 2.7 min on 16 vCPUs (Intel Xeon).", "Together these used 85 vCPU-minutes.", "Of these, the runs added for a study of the band edges with spin–orbit coupling (methods run: r²SCAN, r²SCAN+SOC) used 66 vCPU-minutes.", "A calculation may also rest on runs that weren't added for it."]}}